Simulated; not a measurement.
{"formula": "Hf5Al3N", "space_group": "P6_3/mcm", "property": "surface energy and work function", "of": {"face": "(0 0 0 1)", "terminations": ["2 Hf (out of Hf2N), with Hf3Al3 at 1.41 Å beneath it as cut", "N (out of Hf2N), with Hf3Al3 at 1.41 Å beneath it as cut"]}, "method": {"name": "r²SCAN on a slab", "program": "dft", "known_error": "In our r²SCAN tests, work functions were 0.2 eV too low on average and up to 0.7 (37 faces of 16 crystals), and five elements' mean surface energies within 21% of measurement; compounds' are untested."}, "notes": ["The surface stress is rough: in our test on one face of a metal, it went from 0.8 to 1.9 N/m with the mesh and the thickness.", "The cut shares one plane's atoms unevenly between the two sides, and a face that ends in a whole plane can have very different values.", "The cut breaks 24.9 Hf–Hf (2.83 to 3.51 Å), 21.4 Hf–Al (2.83 to 3.17 Å), 5.3 Al–Al (3.22 Å) and 5.3 Hf–N (2.30 Å) bonds per nm², for the two new faces together.", "The slab's two sides differ, so its energy and stress are their means, and any pair of numbers is in the order of the terminations.", "The slab is bare and stoichiometric. A learned potential (PET-OMat) chose its cut and starting positions, from which r²SCAN relaxed it, with its middle held. A reconstruction may have been missed, and no other thickness was tried.", "The values leave out spin–orbit coupling."], "structure": {"cell": {"a": 8.053, "c": 5.651}, "sites": [["Hf", "4d", "1/3", "2/3", 0], ["Hf", "6g", 0.225, 0, 0.25], ["Al", "6g", 0.5962, 0, 0.25], ["N", "2b", 0, 0, 0]], "relaxed_in": "r²SCAN", "starting_structure": "a calculated one from the Materials Project", "slab": {"atoms": 36, "thickness_A": 11.3, "surface_cell": {"a": 8.05, "b": 8.05, "gamma": 120.0}}}, "values": {"mean_surface_energy_J_per_m2": 2.11, "work_function_eV": [3.03, 4.52], "mean_tensile_surface_stress_averaged_over_directions_N_per_m": 0.8, "outer_atoms_move_out_from_slab_middle_A": [{"Hf": 0.04}, {"N": -0.46}]}, "ground_state": {"method": "r²SCAN", "program": "dft", "energy_above_hull_meV_per_atom": 50, "magnetic_order": "none"}, "notes_on_the_results": {"notes": ["Another cut of this face gives 2.24 J/m², as the mean of its two sides.", "Another cut of this face gives 2.12 J/m²."]}, "run_times": {"this_property": ["The learned potential PET-OMat, first guess at the structure, which DFT may not use (18 atoms): 7 s on 4 vCPUs (AMD EPYC).", "The learned potential PET-OMat, screening and relaxations of candidate slabs, 4 runs (at most 112 atoms): from 95 s (1 face) to 4.1 min (12 faces) on 16 vCPUs (AMD EPYC), summing to 9.3 min.", "r²SCAN relaxation in a fixed cell, 6 runs (cell with vacuum): from 27 s (36 atoms, 25 k-points, 5 steps) to 8.5 min (108 atoms, 15 k-points, 7 steps) on 16 vCPUs (AMD EPYC), summing to 17 min.", "r²SCAN single point, 11 runs: from 12 s (18 atoms, 588 k-points) to 7.7 min (108 atoms, 28 k-points, cell with vacuum) on 16 vCPUs (AMD EPYC), summing to 21 min.", "Together these used 13 vCPU-hours.", "These runs were for 6 cuts of its faces together."]}}